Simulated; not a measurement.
{"formula": "Pb2CdI6", "space_group": "P-31m", "property": "one free layer's structure and bands, and the energy to peel it off the crystal", "method": {"name": "r²SCAN+rVV10, with HSE06 for the gap that is marked so", "program": "dft", "known_error": "In our tests its exfoliation energies lay within the wide scatter of measurements for three crystals and 35% under the one measurement for a fourth, the gaps of 11 monolayers were on average a fifth narrower than tunnelling spectra give on a substrate (which itself narrows them), and the ionisation energies of three dichalcogenides were within 0.15 eV of the usual values on a substrate, so that with the narrow gaps their affinities came out 0.4 to 0.6 eV too large, while wide-gap BN's ionisation energy was 1.5 eV too small. Those tests were all without HSE06."}, "notes": ["The layer's other figures leave out spin–orbit coupling.", "The shortest contact between the crystal's layers is I–I.", "The layer was relaxed with about 14 Å of vacuum between its images, keeping its symmetry, and wasn't tested for distortions or unstable vibrations. Its cell is converged to about 0.3% by its stress, with any steps made between relaxations in fixed cells.", "The space group and the ground state are the bulk crystal's, as are the sizes of the errors in the later notes, though their warnings about the method hold for the layer too.", "The remaining notes are on the crystal's structure and ground state.", "Without spin–orbit coupling, the gap in r²SCAN+rVV10 of a halide of Tl or Pb is typically about 10% too narrow.", "With spin–orbit coupling a gap in r²SCAN+rVV10 is usually too narrow, so it needn't be nearer the real one than the gap without."], "caution": "Some of these results are doubtful; see the notes after them.", "structure": {"free_layer": {"layer_group_in_its_standard_setting": "p-31m", "cell": {"a": 7.752, "b": 7.752, "gamma": 120.0}, "columns": ["element", "x", "y", "height_Å"], "atoms": [["Pb", 0.3333, 0.6667, 0.0], ["Pb", 0.6667, 0.3333, 0.0], ["Cd", 0.0, 0.0, 0.0], ["I", 0.0, 0.3117, -1.811], ["I", 0.3117, 0.0, -1.811], ["I", 0.6883, 0.6883, -1.811], ["I", 0.0, 0.6883, 1.811], ["I", 0.3117, 0.3117, 1.811], ["I", 0.6883, 0.0, 1.811]], "relaxed_in": "r²SCAN+rVV10"}, "bulk_crystal": {"cell": {"a": 7.752, "c": 7.023}, "sites": [["Pb", "2c", "1/3", "2/3", 0], ["Cd", "1a", 0, 0, 0], ["I", "6k", 0.3127, 0, 0.2576]], "relaxed_in": "r²SCAN+rVV10", "starting_structure": "a calculated one, made by putting other elements into a structure from the Materials Project or the Crystallography Open Database and relaxing it with the learned potential PET-OMat"}}, "values": {"exfoliation_energy_meV_per_Å2": 11.2, "exfoliation_energy_meV_per_atom": 65, "exfoliation_energy_from_a_better_stacking_meV_per_Å2": 11.5, "layer_band_gap_eV": 2.87, "layer_gap_is_direct": false, "layer_least_direct_gap_eV": 3.11, "layer_valence_top_at": "M", "layer_conduction_bottom_at": "K", "layer_band_gap_hse06_eV": 3.33, "layer_band_gap_with_spin_orbit_eV": 2.43, "layer_ionisation_energy_eV": 6.51, "layer_electron_affinity_eV": 3.64, "layer_magnetic_order": "none", "layer_thickness_between_outermost_nuclei_Å": 3.62, "layer_strain_when_freed_percent": 0.0, "layer_spacing_in_the_crystal_Å": 7.02, "shortest_contact_between_layers_Å": 4.18}, "ground_state": {"method": "r²SCAN+rVV10", "program": "dft", "energy_above_hull_meV_per_atom": 11, "magnetic_order": "none"}, "notes_on_the_results": {"notes": ["By an estimate from runs of rigid layers, the crystal would gain 0.4 meV/Å² by sliding its layers to another stacking.", "Where the edges lie is less sure than the gap, since other valleys may come close.", "In HSE06, by the DFT code, at the same positions and without spin–orbit coupling, the layer's gap is 3.33 eV, indirect by 0.27 eV. The crystal's gap in HSE06 is 3.05 eV.", "In the DFT code's r²SCAN+rVV10, the layer's gap is 2.43 eV with spin–orbit coupling and 2.87 eV without."]}, "run_times": {"this_property": ["r²SCAN+rVV10 single point, 8 runs (9 atoms): from 14 s (36 k-points) to 24 s (12 k-points, cell with vacuum) on 4 vCPUs (Intel Xeon), summing to 2.3 min.", "r²SCAN+rVV10 relaxation in a fixed cell (9 atoms, 9 k-points, cell with vacuum, 4 steps): 23 s on 4 vCPUs (Intel Xeon).", "r²SCAN+rVV10 single point with band energies, 6 runs (9 atoms, 9 k-points, cell with vacuum): from 9 s (bands at 32 k-points) to 15 s (bands at 43 k-points) on 16 vCPUs (AMD EPYC), summing to 64 s.", "HSE06 single point with band energies (9 atoms, 12 k-points, bands at 2 k-points, cell with vacuum): 29 s on 32 vCPUs (Intel Xeon).", "HSE06 single point with band energies (9 atoms, 36 k-points, bands at 2 k-points): 24 s on 16 vCPUs (AMD EPYC).", "r²SCAN+rVV10+SOC single point with band energies, 2 runs (9 atoms, 12 k-points, cell with vacuum): 11 s (bands at 10 k-points) and 13 s (with a search for the band edges over many further k-points) on 16 vCPUs (AMD EPYC).", "Together these used 56 vCPU-minutes."]}}